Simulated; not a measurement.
{"formula": "Nb2FeRuAs2", "space_group": "Pm", "property": "electric field gradients and quadrupole couplings", "method": {"name": "r²SCAN", "program": "dft", "known_error": "In our tests on 74 crystals, 83 quadrupole couplings of various elements lay typically 10% from the measured ones, and within 25% four times in five, though small ones can be far off."}, "notes": ["The gradients are for atoms at rest. Vzz is the tensor's principal value of largest size. A coupling is the size of eQVzz/h, for the isotope's tabulated quadrupole moment Q (Stone, IAEA, INDC(NDS)-0833, 2021). A site's number counts its element's sites in the structure's order.", "The remaining notes are on the crystal's structure and ground state.", "r²SCAN puts the magnetic metals Cr, Fe and Co too low in energy beside many of their compounds, so one that has been made can seem unstable, most of all where that element is among its competing phases."], "caution": "Some of these results are doubtful; see the notes after them.", "structure": {"cell": {"a": 7.12, "b": 4.093, "c": 13.622, "beta": 99.74}, "sites": [["Nb", "1a", 0, 0, 0], ["Nb", "1a", 0.2402, 0, 0.7491], ["Nb", "1a", 0.4874, 0, 0.4865], ["Nb", "1a", 0.7519, 0, 0.2481], ["Nb", "1b", 0.2339, 0.5, 0.2462], ["Nb", "1b", 0.4791, 0.5, 0.9932], ["Nb", "1b", 0.7384, 0.5, 0.7443], ["Nb", "1b", 0.9883, 0.5, 0.4867], ["Fe", "1a", 0.0553, 0, 0.1851], ["Fe", "1a", 0.2996, 0, 0.9333], ["Fe", "1a", 0.8038, 0, 0.4285], ["Fe", "1b", 0.3004, 0.5, 0.4273], ["Ru", "1a", 0.5498, 0, 0.6788], ["Ru", "1b", 0.0513, 0.5, 0.6804], ["Ru", "1b", 0.5538, 0.5, 0.1831], ["Ru", "1b", 0.803, 0.5, 0.9343], ["As", "1a", 0.1171, 0, 0.3686], ["As", "1a", 0.3577, 0, 0.1188], ["As", "1a", 0.6053, 0, 0.8716], ["As", "1a", 0.8616, 0, 0.6097], ["As", "1b", 0.121, 0.5, 0.8725], ["As", "1b", 0.3598, 0.5, 0.6093], ["As", "1b", 0.6165, 0.5, 0.3722], ["As", "1b", 0.8753, 0.5, 0.1241]], "relaxed_in": "r²SCAN", "starting_structure": "a calculated one from the Open Quantum Materials Database"}, "values": {"sites": {"Nb1": {"Vzz_1e21_V_per_m2": -0.47, "asymmetry": 0.45, "isotope": "93Nb", "quadrupole_coupling_size_MHz": 3.62, "highest_NQR_line_MHz": 0.594}, "Nb2": {"Vzz_1e21_V_per_m2": -0.52, "asymmetry": 0.77, "isotope": "93Nb", "quadrupole_coupling_size_MHz": 4.06, "highest_NQR_line_MHz": 0.643}, "Nb3": {"Vzz_1e21_V_per_m2": 0.45, "asymmetry": 0.39, "isotope": "93Nb", "quadrupole_coupling_size_MHz": 3.48, "highest_NQR_line_MHz": 0.572}, "Nb4": {"Vzz_1e21_V_per_m2": 0.53, "asymmetry": 0.19, "isotope": "93Nb", "quadrupole_coupling_size_MHz": 4.1, "highest_NQR_line_MHz": 0.681}, "Nb5": {"Vzz_1e21_V_per_m2": 0.68, "asymmetry": 0.57, "isotope": "93Nb", "quadrupole_coupling_size_MHz": 5.27, "highest_NQR_line_MHz": 0.854}, "Nb6": {"Vzz_1e21_V_per_m2": 0.33, "asymmetry": 0.89, "isotope": "93Nb", "quadrupole_coupling_size_MHz": 2.59, "highest_NQR_line_MHz": 0.402}, "Nb7": {"Vzz_1e21_V_per_m2": -0.7, "asymmetry": 0.91, "isotope": "93Nb", "quadrupole_coupling_size_MHz": 5.42, "highest_NQR_line_MHz": 0.841}, "Nb8": {"Vzz_1e21_V_per_m2": -0.28, "asymmetry": 0.79, "isotope": "93Nb", "quadrupole_coupling_size_MHz": 2.17, "highest_NQR_line_MHz": 0.343}, "Fe1": {"Vzz_1e21_V_per_m2": -0.27, "asymmetry": 0.22}, "Fe2": {"Vzz_1e21_V_per_m2": -0.4, "asymmetry": 0.95}, "Fe3": {"Vzz_1e21_V_per_m2": -1.66, "asymmetry": 0.16}, "Fe4": {"Vzz_1e21_V_per_m2": -1.32, "asymmetry": 0.01}, "Ru1": {"Vzz_1e21_V_per_m2": 1.46, "asymmetry": 0.25, "isotope": "101Ru", "quadrupole_coupling_size_MHz": 16.3, "highest_NQR_line_MHz": 4.82}, "Ru2": {"Vzz_1e21_V_per_m2": 1.58, "asymmetry": 0.05, "isotope": "101Ru", "quadrupole_coupling_size_MHz": 17.6, "highest_NQR_line_MHz": 5.27}, "Ru3": {"Vzz_1e21_V_per_m2": -0.43, "asymmetry": 0.38, "isotope": "101Ru", "quadrupole_coupling_size_MHz": 4.76, "highest_NQR_line_MHz": 1.39}, "Ru4": {"Vzz_1e21_V_per_m2": 0.39, "asymmetry": 0.99, "isotope": "101Ru", "quadrupole_coupling_size_MHz": 4.38, "highest_NQR_line_MHz": 1.16}, "As1": {"Vzz_1e21_V_per_m2": -1.24, "asymmetry": 0.16, "Vzz_axis": "towards a neighbouring Fe", "isotope": "75As", "quadrupole_coupling_size_MHz": 9.35, "highest_NQR_line_MHz": 4.7}, "As2": {"Vzz_1e21_V_per_m2": 1.77, "asymmetry": 0.31, "Vzz_axis": "at 50° to its shortest bond (to Fe)", "isotope": "75As", "quadrupole_coupling_size_MHz": 13.3, "highest_NQR_line_MHz": 6.75}, "As3": {"Vzz_1e21_V_per_m2": -1.32, "asymmetry": 0.53, "Vzz_axis": "along b", "isotope": "75As", "quadrupole_coupling_size_MHz": 9.95, "highest_NQR_line_MHz": 5.21}, "As4": {"Vzz_1e21_V_per_m2": 0.46, "asymmetry": 0.95, "Vzz_axis": "at 49° to its shortest bond (to Fe)", "isotope": "75As", "quadrupole_coupling_size_MHz": 3.49, "highest_NQR_line_MHz": 1.99}, "As5": {"Vzz_1e21_V_per_m2": -1.27, "asymmetry": 0.36, "Vzz_axis": "towards a neighbouring Ru", "isotope": "75As", "quadrupole_coupling_size_MHz": 9.57, "highest_NQR_line_MHz": 4.89}, "As6": {"Vzz_1e21_V_per_m2": 0.99, "asymmetry": 0.2, "Vzz_axis": "towards a neighbouring Fe", "isotope": "75As", "quadrupole_coupling_size_MHz": 7.45, "highest_NQR_line_MHz": 3.75}, "As7": {"Vzz_1e21_V_per_m2": -2.28, "asymmetry": 0.36, "Vzz_axis": "along c (towards a neighbouring Ru)", "isotope": "75As", "quadrupole_coupling_size_MHz": 17.1, "highest_NQR_line_MHz": 8.74}, "As8": {"Vzz_1e21_V_per_m2": -1.46, "asymmetry": 0.41, "Vzz_axis": "at 90° to its shortest bond (to Fe)", "isotope": "75As", "quadrupole_coupling_size_MHz": 11.0, "highest_NQR_line_MHz": 5.63}}}, "ground_state": {"method": "r²SCAN", "program": "dft", "energy_above_hull_meV_per_atom": 59, "magnetic_order": "none"}, "notes_on_the_results": {"notes": ["By Löwdin's projections, As2's p orbital along the axis of Vzz holds 1.24 electrons, and the two across it 1.24 each on average; As7's p orbital along the axis of Vzz holds 1.26 electrons, and the two across it 1.25 each on average; As8's p orbital along the axis of Vzz holds 1.25 electrons, and the two across it 1.24 each on average. These counts move charge from anions to cations, so they compare only between sites with like neighbours, and to about 0.03 electron. In our tests an imbalance of under 0.2 electron followed the gradient poorly.", "Where the asymmetry is near 1, Vzz's sign and axis say little.", "The remaining notes are on the crystal's structure and ground state.", "At its size, the gap in r²SCAN is typically 20 to 40% too narrow, by our tests, and can be under half the real one."]}, "run_times": {"this_property": ["r²SCAN single point with electric field gradients (24 atoms, 120 k-points): 52 s on 16 vCPUs (AMD EPYC).", "r²SCAN single point (24 atoms, 120 k-points): 74 s on 16 vCPUs (AMD EPYC).", "Together these used 34 vCPU-minutes."]}}